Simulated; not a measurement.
{"formula": "CuGaS2", "space_group": "I-42d", "property": "the phonon spectrum, its stability, and the vibrational entropy and zero-point energy", "method": {"name": "harmonic phonons, starting from the crystal as relaxed in r²SCAN", "program": "dft", "settings": {"functional": "r2SCAN"}, "run_in": "r²SCAN", "as_run": ["Harmonic phonons with r²SCAN, by frozen waves at 4 distinct wavevectors, interpolated by phonopy from a superlattice that is at least 10 Å across. The LO–TO splitting is from Born charges and ε∞ found by perturbation theory with r²SCAN."], "by_quantity": ["standard entropy: r²SCAN, harmonic, at 298 K", "heat capacity: r²SCAN, harmonic, at constant volume, at 298 K", "highest phonon at Γ without LO–TO splitting: r²SCAN, harmonic"], "in_general": "Force constants come from frozen waves, after relaxing the crystal again if the functional is another, and the LO–TO splitting from Born charges. Anharmonicity is left out, so a structure that heat keeps stable can have imaginary modes. Soft modes depend strongly on the cell, and therefore on the functional. Nine in ten simple crystals' entropies lie within 6% of measured ones (76 tests; CRC Handbook; Robie and Hemingway, 1995). The DFT code gives the forces and Born charges. Our own scripts find the force constants and frequencies at the calculated wavevectors. phonopy interpolates between them, and the scripts sum over its modes."}, "notes": ["Harmonic phonons with r²SCAN, by frozen waves at 4 distinct wavevectors, interpolated by phonopy from a superlattice that is at least 10 Å across. The LO–TO splitting is from Born charges and ε∞ found by perturbation theory with r²SCAN.", "Dispersion: every mode's frequency in cm⁻¹ along three lines from Γ, in the reciprocal axes of the conventional cell, up to the wave that doubles the primitive cell. A point with * is interpolated. At ζ = 0 the modes have the field of a long wave along that line."], "values": {"has_no_imaginary_phonon_by_r²SCAN": true, "lowest_optical_phonon_at_Γ_(negative_if_imaginary)_by_r²SCAN_in_cm⁻¹": 84, "highest_phonon_at_Γ_without_the_LO_shift_by_r²SCAN_in_cm⁻¹": 361, "lowest_phonon_among_the_waves_that_double_the_cell_(negative_if_imaginary)_by_r²SCAN_in_cm⁻¹": 70, "most_imaginary_phonon_(negative_or_0_if_there_is_none)_by_r²SCAN_in_cm⁻¹": 0, "top_of_the_phonon_spectrum_by_r²SCAN_in_cm⁻¹": 390, "mean_phonon_frequency_by_r²SCAN_in_cm⁻¹": 217, "ratio_of_the_lowest_phonon_gap's_upper_edge_to_its_lower_(1_if_there_is_no_gap)_by_r²SCAN": 1.28, "zero-point_energy_by_r²SCAN_in_meV_per_atom": 40.4, "vibrational_entropy_at_298_K_by_r²SCAN_in_J/(K·mol_of_atoms)": 29.3, "harmonic_heat_capacity_at_298_K_by_r²SCAN_in_J/(K·mol_of_atoms)": 22.4}, "structure": {"cell": {"a": 5.319, "c": 10.513}, "sites": [["Cu", "4a", 0, 0, 0], ["Ga", "4b", 0, 0, 0.5], ["S", "8d", 0.2501, 0.25, 0.125]], "relaxed_in": "r²SCAN", "starting_structure": "a measured one from the Crystallography Open Database"}, "notes_on_the_results": {"notes": ["Stability: no mode is imaginary at the wavevectors that were calculated, and the interpolation finds none between them, though it can miss a weak instability to a uniform strain.", "At Γ the optical modes are at 84 (×2), 101, 107, 121 (×2), 168 (×2), 198, 254, 267 (×2), 297, 310, 327 (×2), 350, 353 (×2), 355 and 361 cm⁻¹. That is without the field of a longitudinal wave, with which the highest is 390 cm⁻¹. No mode elsewhere is higher.", "On the zone's boundary, where a wave doubles the cell, the lowest mode at each point is 70 cm⁻¹ at q = (1/2, 1/2, 0), 73 cm⁻¹ at q = (1/2, 0, 1/2) and 74 cm⁻¹ at q = (0, 0, 1). The softest has 66% of its kinetic energy on Cu, 21% on S and 13% on Ga. Cu moves furthest. Here q is in the reciprocal axes of the conventional cell.", "Branches, with each element's share of their kinetic energy: 12 from 0 to 198 cm⁻¹ (46% Cu, 37% Ga, 17% S); 4 from 254 to 297 cm⁻¹ (86% S, 11% Cu); 8 from 304 to 390 cm⁻¹ (82% S, 17% Ga). The widest gap between them spans 56 cm⁻¹. The lowest gap runs from 198 to 254 cm⁻¹, and the frequency of its upper edge is 1.28 times that of its lower edge.", "The mean frequency is 217 cm⁻¹. By element it is 118 for Cu, 181 for Ga and 285 for S. At 298 K the root-mean-square displacement along one axis, averaged over all directions, is 0.116 Å for Cu, 0.089 Å for Ga and 0.087 Å for S.", "The zero-point energy is 40.4 meV per atom, and the vibrational free energy, with it, is −5 meV per atom at 298 K, −125 at 600 K and −342 at 1000 K. At 298 K the entropy is 29.3 and the heat capacity at constant volume 22.4 J/(K·mol of atoms), which is 90% of 3R. These leave out anharmonicity and thermal expansion.", "Along (ζ, 0, 0), ζ = 0: 0 (×3), 84 (×2), 101, 107, 121 (×2), 168, 168, 198, 254, 267, 275, 297, 310, 327, 343, 350, 353, 355, 361, 371; ζ = 1/4*: 47, 51, 75, 85, 86, 99, 106, 119, 120, 167, 169, 192, 257, 271, 274, 292, 308, 324, 344, 346, 353, 361, 363, 369; ζ = 1/2*: 74, 80, 80, 82, 100, 104, 111, 115, 134, 160, 171, 182, 257, 275, 279, 281, 304, 322, 342, 344, 359, 363, 366, 367; ζ = 3/4*: 74, 80, 82, 90, 94, 99, 99, 105, 150, 151, 175, 178, 260, 270, 278, 282, 314, 328, 338, 347, 353, 357, 369, 369; ζ = 1: 74 (×2), 83 (×2), 93 (×2), 96 (×2), 148 (×2), 177 (×2), 266 (×2), 278 (×2), 335 (×2), 337 (×2), 348 (×2), 371 (×2).", "Along (ζ, ζ, 0), ζ = 0: as above; ζ = 1/8*: 30, 37, 58, 83, 86, 100, 106, 119, 120, 167, 169, 195, 256, 269, 274, 294, 309, 326, 344, 345, 354, 357, 360, 373; ζ = 1/4*: 53, 67, 79, 84, 96, 103, 104, 114, 118, 165, 171, 189, 259, 271, 273, 287, 309, 324, 343, 346, 353, 355, 365, 372; ζ = 3/8*: 68, 74, 76, 78, 88, 90, 103, 115, 138, 162, 176, 185, 260, 268, 274, 282, 316, 324, 342, 343, 354, 356, 364, 365; ζ = 1/2: 70 (×2), 74 (×2), 80 (×2), 109 (×2), 155 (×2), 182 (×2), 263 (×2), 278 (×2), 324 (×2), 340 (×2), 358 (×2), 360 (×2).", "Along (0, 0, ζ), ζ = 0: 0 (×3), 84 (×2), 103, 107, 121 (×2), 168 (×2), 198, 267 (×2), 273, 297, 310, 327 (×2), 350, 353 (×2), 355, 390; ζ = 1/4*: 24 (×2), 42, 84 (×2), 102, 105, 118 (×2), 170 (×2), 195, 267 (×2), 273, 296, 313, 329 (×2), 346, 352 (×2), 359, 388; ζ = 1/2*: 46 (×2), 78, 83 (×2), 101, 103, 111 (×2), 173 (×2), 185, 267 (×2), 272, 292, 320, 332 (×2), 342, 351 (×2), 363, 383; ζ = 3/4*: 65 (×2), 82 (×2), 92, 97, 102 (×2), 122, 169, 176 (×2), 266 (×2), 273, 285, 328, 336 (×2), 339, 349 (×2), 367, 377; ζ = 1: 74 (×2), 83 (×2), 93 (×2), 96 (×2), 148 (×2), 177 (×2), 266 (×2), 278 (×2), 335 (×2), 337 (×2), 348 (×2), 371 (×2)."]}, "run_times": {"this_calculation": ["r²SCAN single point, 9 runs (8 atoms, 6×6×6 k-mesh): 12 to 31 s each on 4 vCPUs (AMD EPYC), summing to 4.2 min.", "r²SCAN single point, 23 runs (16 atoms, 108 k-points): 16 to 59 s each on 16 vCPUs, summing to 12 min.", "r²SCAN DFPT permittivity and Born charges with their ground state (8 atoms, 147 k-points, 960-point k-mesh for the field's response in a reduced basis): 4.2 min on 16 vCPUs (Intel Xeon).", "phonopy, phonon spectrum and thermal properties from given force constants (8 atoms): 2 s on 4 vCPUs (AMD EPYC).", "phonopy, phonon dispersion from given force constants (8 atoms): 1 s on 4 vCPUs (AMD EPYC).", "Together these used 4.6 vCPU-hours."]}}